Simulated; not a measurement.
{"formula": "Ga2Si2O7", "space_group": "C2/m", "property": "orbital make-up of the electronic states", "method": {"name": "r²SCAN, with Löwdin's projections of the states", "program": "our DFT code", "known_error": "In our tests on 61 crystals, our DFT code and VASP agreed within 0.05 eV on a centre and 1 point on a share nine times in ten, but another choice of orbitals often changes a share by 10 to 60% of itself, and typically moves a centre by 0.1 eV, or by 0.3 for an early metal's d and 0.7 for a metal's p."}, "notes": ["Our DFT code projects the states on free atoms' orbitals, made orthogonal by Löwdin's method, and our own script averages over energy, so counts and shares are approximate.", "A shell's centre is the mean energy of the middle 80% of its filled states, over all its element's atoms, and its marks are the means around their 10% and 90% points. Its count includes its share of the bonds, so a formally empty shell has one too.", "What a shell has below the lowest energy that is counted, as in the 2s bands of N, O and F, is left out, so its count can be short.", "Energies are from the valence-band top, and states are counted down to −12 eV, or −17 for Ga 4s. A shell may have gaps between its marks, so its centre is a mean and needn't be a level. Weight in a distant band can pull a mark far out, and the centre too.", "The shares of the highest filled and the lowest empty state are means over any states that are degenerate with them. Those within 0.3 eV can differ, since a flatter band nearby can outweigh that state.", "The remaining notes are on the crystal's structure and ground state.", "The gap in r²SCAN is typically 20 to 30% too narrow, by our tests."], "caution": "Some of these results are doubtful; see the notes after them.", "structure": {"cell": {"a": 6.279, "b": 8.074, "c": 4.669, "beta": 105.13}, "sites": [["Ga", "4g", 0, 0.3111, 0], ["Si", "4i", 0.2248, 0, 0.4043], ["O", "2c", 0, 0, 0.5], ["O", "4i", 0.4077, 0, 0.7284], ["O", "8j", 0.2305, 0.1667, 0.2092]], "relaxed_in": "r²SCAN", "starting_structure": "a calculated one from the Alexandria database"}, "values": {"filled_shells": {"Ga 4s": {"electrons_per_atom": 0.5, "centre_eV": -5.98, "lower_mark_eV": -7.4, "upper_mark_eV": -3.2}, "Ga 4p": {"electrons_per_atom": 0.7, "centre_eV": -3.78, "lower_mark_eV": -5.8, "upper_mark_eV": -1.7}, "Si 3p": {"electrons_per_atom": 0.9, "centre_eV": -4.33, "lower_mark_eV": -6.7, "upper_mark_eV": -2.0}, "O 2p": {"electrons_per_atom": 5.1, "centre_eV": -2.57, "lower_mark_eV": -6.2, "upper_mark_eV": -0.4}}, "shares_within_0.3_eV_of_the_valence_band_top_percent": {"O 2p": 98, "the rest": 2}, "shares_within_0.3_eV_of_the_conduction_band_bottom_percent": {"Ga 4s": 49, "O 2p": 6, "Ga 4p": 3, "Si 3p": 1, "the rest": 41}, "shares_of_the_highest_filled_state_percent": {"O 2p": 98, "Ga 4p": 1, "the rest": 1}, "shares_of_the_lowest_empty_state_percent": {"Ga 4s": 52, "O 2p": 3, "Ga 4p": 1, "the rest": 44}}, "ground_state": {"method": "r²SCAN", "program": "our DFT code", "energy_above_hull_meV_per_atom": 60, "magnetic_order": "none"}, "notes_on_the_results": {"notes": ["The rest of the states lies in shells that aren't named, such as most elements' outer s, or in no orbital, as between the atoms. At the conduction-band bottom it is so large that the named shells are a poor description.", "The remaining notes are on the crystal's structure and ground state.", "Another structure of this formula, one from Alexandria in space group P2_1/c, lies 28 meV per atom below the crystal."]}, "run_times": {"this_property": ["Our DFT code, r²SCAN single point with density of states (11 atoms, 150 k-points, 12×12×12 k-mesh for the density of states): 13 s on 16 vCPUs (AMD EPYC)."]}}